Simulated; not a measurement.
{"formula": "ScIn(AsO4)2", "space_group": "I-4m2", "property": "surface energy and band edges", "of": {"face": "(1 0 1)", "terminations": ["In, with 2 O at 0.29 Å beneath it as cut", "Sc, with 2 O at 0.32 Å beneath it as cut"]}, "method": {"name": "r²SCAN on a slab, with HSE06 for the band edges that are marked so", "program": "dft", "known_error": "In our tests on ten faces, ionisation energies were on average 0.4 eV off in HSE06 and 0.8 in r²SCAN, and up to 1.1 and 1.7 too low (MgO), and seven faces' affinities 0.3 and 0.4 eV off on average, and up to 0.9 and 1.2; the surface energy is untested."}, "notes": ["The band edges are the crystal's own, and leave out the face's states in the gap, which either side may hold.", "The cut breaks 9.7 In–O (2.19 to 2.35 Å) and 9.7 Sc–O (2.16 to 2.30 Å) bonds per nm², for the two new faces together.", "The slab's two sides differ, so its energy and stress are their means, and any pair of numbers is in the order of the terminations.", "The slab is bare and stoichiometric. A learned potential (PET-OMat) chose its cut and starting positions, from which r²SCAN relaxed it, with its middle held. A reconstruction may have been missed.", "The remaining notes are on the crystal's structure and ground state.", "The gap in r²SCAN is typically 20 to 30% too narrow, by our tests."], "structure": {"cell": {"a": 6.783, "c": 6.158}, "sites": [["Sc", "2a", 0, 0, 0], ["In", "2c", 0, 0.5, 0.25], ["As", "2b", 0, 0, 0.5], ["As", "2d", 0, 0.5, 0.75], ["O", "8i", 0.1831, 0, 0.6855], ["O", "8i", 0.3123, 0, 0.0701]], "relaxed_in": "r²SCAN", "starting_structure": "a calculated one from the Alexandria database", "slab": {"atoms": 60, "thickness_A": 22.8, "surface_cell": {"a": 5.7, "b": 5.7, "gamma": 107.0}}}, "values": {"mean_surface_energy_J_per_m2": 0.99, "ionisation_energy_eV": [7.25, 7.06], "electron_affinity_eV": [3.57, 3.38], "ionisation_energy_hse06_eV": [8.09, 7.9], "electron_affinity_hse06_eV": [3.23, 3.04], "filled_surface_states_above_valence_top_eV": 0.59, "empty_surface_states_below_conduction_bottom_eV": 0.5, "mean_tensile_surface_stress_averaged_over_directions_N_per_m": 1.0, "outer_atoms_move_out_from_slab_middle_A": [{"In": -0.36}, {"Sc": -0.38}]}, "ground_state": {"method": "r²SCAN", "program": "dft", "energy_above_hull_meV_per_atom": 15, "magnetic_order": "none"}, "run_times": {"this_property": ["The learned potential PET-OMat, first guess at the structure, which DFT may not use (12 atoms): 10 s on 4 vCPUs (AMD EPYC).", "The learned potential PET-OMat, screening and relaxations of candidate slabs, 3 runs (at most 128 atoms): from 3.1 min (1 face) to 9.5 min (13 faces) on 16 vCPUs (AMD EPYC), summing to 16 min.", "r²SCAN relaxation in a fixed cell, 6 runs (9 k-points, cell with vacuum): from 17 s (36 atoms, 6 steps) to 24 s (60 atoms, 6 steps) on 16 vCPUs, summing to 2.1 min.", "r²SCAN single point, 7 runs: from 7 s (12 atoms, 96 k-points) to 42 s (48 atoms, 12 k-points, cell with vacuum) on 4 vCPUs (AMD EPYC), summing to 2.4 min.", "r²SCAN single point, 7 runs (cell with vacuum): from 12 s (36 atoms, 16 k-points) to 28 s (72 atoms, 12 k-points) on 16 vCPUs, summing to 2.3 min.", "r²SCAN single point with band energies, 3 runs (cell with vacuum): from 49 s (60 atoms, 16 k-points, bands at 24 k-points) to 69 s (72 atoms, 12 k-points, bands at 16 k-points) on 16 vCPUs (AMD EPYC), summing to 2.9 min.", "r²SCAN single point with band energies, 2 runs (12 atoms, bands at 1 k-point): 4 s (32 k-points) and 4 s (45 k-points) on 4 vCPUs (AMD EPYC).", "HSE06 single point with band energies (12 atoms, 32 k-points, bands at 1 k-point): 12 s on 16 vCPUs (AMD EPYC).", "HSE06 single point, 3 runs (cell with vacuum): from 28 s (48 atoms, 4 k-points) to 48 s (36 atoms, 9 k-points) on 16 vCPUs (AMD EPYC), summing to 2.0 min.", "Together these used 7.1 vCPU-hours.", "These runs were for 3 cuts of its faces together."]}}